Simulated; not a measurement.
{"formula": "Ba2Pd3ZnSn4", "space_group": "P-4m2", "property": "electric field gradients and quadrupole couplings", "method": {"name": "r²SCAN", "program": "our DFT code", "known_error": "In our tests on 74 crystals, 83 quadrupole couplings of various elements lay typically 10% from the measured ones, and within 25% four times in five, though small ones can be far off."}, "notes": ["The gradients are for atoms at rest. Vzz is the tensor's principal value of largest size. A coupling is the size of eQVzz/h, for the isotope's tabulated quadrupole moment Q (Stone, IAEA, INDC(NDS)-0833, 2021). A site's number counts its element's sites in the structure's order.", "Spin–orbit coupling is left out, which can move the gradients at and beside Sn. In our tests it moved some heavy elements' by next to nothing, and Bi's in Bi₂Se₃ by over half."], "caution": "Some of these results are doubtful; see the notes after them.", "structure": {"cell": {"a": 4.73, "c": 11.019}, "sites": [["Ba", "2g", 0, 0.5, 0.2458], ["Pd", "1a", 0, 0, 0], ["Pd", "2g", 0, 0.5, 0.6246], ["Zn", "1b", 0.5, 0.5, 0], ["Sn", "1c", 0.5, 0.5, 0.5], ["Sn", "1d", 0, 0, 0.5], ["Sn", "2g", 0, 0.5, 0.8734]], "relaxed_in": "r²SCAN", "starting_structure": "a calculated one from the Alexandria database"}, "values": {"sites": {"Ba": {"Vzz_1e21_V_per_m2": 3.83, "asymmetry": 0.62, "isotope": "137Ba", "quadrupole_coupling_size_MHz": 21.9, "highest_NQR_line_MHz": 11.6}, "Pd1": {"Vzz_1e21_V_per_m2": 2.03, "asymmetry": 0.0, "isotope": "105Pd", "quadrupole_coupling_size_MHz": 32.4, "highest_NQR_line_MHz": 9.73}, "Pd2": {"Vzz_1e21_V_per_m2": -1.65, "asymmetry": 0.08, "isotope": "105Pd", "quadrupole_coupling_size_MHz": 26.4, "highest_NQR_line_MHz": 7.91}, "Zn": {"Vzz_1e21_V_per_m2": -1.01, "asymmetry": 0.0, "Vzz_axis": "along c", "isotope": "67Zn", "quadrupole_coupling_size_MHz": 2.99, "highest_NQR_line_MHz": 0.897}, "Sn1": {"Vzz_1e21_V_per_m2": -13.1, "asymmetry": 0.0}, "Sn2": {"Vzz_1e21_V_per_m2": -12.1, "asymmetry": 0.0}, "Sn3": {"Vzz_1e21_V_per_m2": -2.35, "asymmetry": 0.66}}}, "ground_state": {"method": "r²SCAN", "program": "our DFT code", "energy_above_hull_meV_per_atom": 40, "magnetic_order": "none"}, "notes_on_the_results": {"notes": ["The gradient at Pd1 and Pd2 is what is left of large parts that cancel. In our repeats of gradients over 0.3 × 10²¹ V/m² that passed our other checks, our DFT code's and VASP's sizes differed by over a quarter at 3 of 36 sites of Pd and 12 of 55 of Pt.", "At Ba, Pd1, Pd2, Sn1, Sn2 and Sn3, a coarser mesh of k-points may change the gradient by up to a quarter, or by 0.04 × 10²¹ V/m² where it is small."]}, "run_times": {"this_property": ["Our DFT code, r²SCAN single point with electric field gradients, 2 runs (10 atoms): 14 s (768 k-points) and 30 s (1,620 k-points) on 16 vCPUs (AMD EPYC)."]}}